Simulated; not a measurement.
{"property": "how strain changes a point defect's energies", "host": "B2 RuAl", "formula": "RuAl", "defect": "P on a site of Al", "symbol": "P_Al", "method": "Plane-wave PAW DFT, in a supercell of 128 sites with 6×6×6 k-points, Methfessel–Paxton smearing of 0.2 eV and the defect's own symmetry, at 0 K and without vibrations, dispersion or spin–orbit coupling. It started on that site and was rattled and relaxed, and no other site was searched. PBEsol relaxed the atoms to 0.005 eV/Å without strain, and to 0.01 at each strain of the series. r²SCAN and RPBE each moved the atoms again, without strain. Each method has its own lattice and elastic constants, and its cutoff's middle is 390 eV in PBEsol, 450 eV in r²SCAN and 390 eV in RPBE. Each relaxed cell was searched for lower electronic states of that symmetry. A strained one starts from the unstrained structure and magnetic order, so another form may come lower under strain. Dipoles come from the stress less the perfect supercell's, averaged over the defect's own symmetry.", "known_error": "On about 4×4×4 k-points the main method (PBEsol, or RPBE in Fe, Co and Ni) missed 63 measured volumes of solutes and vacancies in elemental metals by just over 25% of their mean size on average, with every clear sign right, which narrowly fails a mark that was set beforehand. It was worst in iron and for both vacancies that were checked, whose contractions came out about twice the measured ones. No compound was checked. The series' departures from straight lines depend on the k-mesh, and are unsure.", "definitions": "Strain and stress are positive in tension. The conventional cell's a lies along x and its b in the plane of x and y, and tensors are listed as xx, yy, zz, yz, xz and xy. The elastic dipole is minus the formation energy's slope in the strain, with the atoms' chemical potentials fixed. The relaxation volume is that energy's slope in the pressure, where 1 Å³ is 6.24 meV/GPa. It's the crystal's change of volume at a fixed number of sites. An atom's listed neighbours are only its nearest, and may leave out bonds that are over about a tenth longer. Under biaxial strain the crystal is a film on the named plane with a free face, and under uniaxial stress a bar along the named direction with free sides, both by linear elasticity.", "notes": [], "host_crystal": {"space_group": "Pm-3m", "a_b_c_Å": {"PBEsol": [2.976, 2.976, 2.976], "r²SCAN": [2.983, 2.983, 2.983], "RPBE": [3.021, 3.021, 3.021]}, "volume_per_atom_Å3": {"PBEsol": 13.18, "r²SCAN": 13.27, "RPBE": 13.79}, "bulk_modulus_GPa": {"PBEsol": 219, "r²SCAN": 221, "RPBE": 194}, "elastic_constants_in_PBEsol_GPa": {"C11": 337, "C12": 160, "C44": 136}}, "structure_in_PBEsol": {"point_group_within_0.04_Å": "m-3m", "in_words": "One P has 8 Ru at 2.47 Å, and lies on a site of Al, which in the perfect crystal has 8 neighbours at a mean 2.58 Å.", "nearest_atoms_Å": ["P 0.00 0.00 0.00", "Ru -1.43 -1.43 -1.43", "Ru -1.43 -1.43 1.43", "Ru 1.43 -1.43 -1.43", "Ru 1.43 -1.43 1.43", "Ru -1.43 1.43 -1.43", "Ru 1.43 1.43 -1.43", "Ru -1.43 1.43 1.43", "Ru 1.43 1.43 1.43"]}, "Bader_charges_and_volumes_in_PBEsol": "P -0.17 e and 12.0 Å³; the perfect host's Al +1.95 e and 5.3 Å³; the perfect host's Ru -1.95 e and 21.1 Å³", "elastic_dipole_eV": {"PBEsol": [-4.2, -4.2, -4.2, 0.0, 0.0, 0.0], "r²SCAN": [-4.2, -4.2, -4.2, 0.0, 0.0, 0.0], "RPBE": [-4.0, -4.0, -4.0, 0.0, 0.0, 0.0]}, "relaxation_volume_Å3": {"PBEsol": -3.1, "r²SCAN": -3.0, "RPBE": -3.3}, "slopes_of_the_formation_energy": {"meV_per_%_of_biaxial_strain": {"(0 0 1)": {"PBEsol": 45, "r²SCAN": 45, "RPBE": 42}}, "meV_per_%_of_strain_under_uniaxial_stress": {"[1 0 0]": {"PBEsol": 15, "r²SCAN": 15, "RPBE": 14}}}, "agreement_of_the_methods": "Each of the defect's volumes and slopes has 3 methods. Of the 3 that aren't close to zero, they agree on every sign, and their range is a median 6% of the largest size.", "series_in_PBEsol": {"hydrostatic_pressure": {"volume_change_%": [-1.5, 0.0, 1.5], "pressure_GPa": [3.41, 0.0, -3.17], "defect": {"change_in_formation_energy_meV": [-65, 0, 63], "mean_distance_from_P_to_its_8_nearest_Ru_Å": [2.464, 2.473, 2.482]}}, "biaxial_strain_on_(0 0 1)": {"strain_%": [-2.0, -1.0, 0.0, 1.0, 2.0], "stress_GPa": [-7.35, -3.56, 0.0, 3.35, 6.53], "volume_change_per_unit_strain": 1.05, "defect": {"change_in_formation_energy_meV": [-73, -40, 0, 49, 107], "mean_distance_from_P_to_its_8_nearest_Ru_Å": [2.461, 2.467, 2.473, 2.479, 2.485]}}, "uniaxial_stress_along_[1 0 0]": {"strain_%": [-1.0, 0.0, 1.0], "stress_GPa": [-2.4, 0.0, 2.28], "volume_change_per_unit_strain": 0.36, "defect": {"change_in_formation_energy_meV": [-13, 0, 17], "mean_distance_from_P_to_its_8_nearest_Ru_Å": [2.471, 2.473, 2.475]}}}, "run_times": ["PBEsol relaxation, in the DFT code (128 atoms): 56 s on 32 vCPUs (Intel Xeon).", "PBEsol relaxation and search for lower states of the perfect supercell, in the DFT code (128 atoms): 69 s on 32 vCPUs (AMD EPYC).", "PBEsol relaxation and search for lower states, in the DFT code (128 atoms): 216 s on 32 vCPUs (AMD EPYC).", "PBEsol relaxations and searches for lower states under strain of the perfect supercell, in the DFT code, 3 runs (128 atoms): 167 to 805 s each on 32 vCPUs (AMD EPYC).", "PBEsol relaxations and searches for lower states under strain, in the DFT code, 3 runs (128 atoms): 624 to 1,239 s each on 32 vCPUs (AMD EPYC 9755, Intel Xeon).", "r²SCAN relaxation and search for lower states of the perfect supercell, in the DFT code (128 atoms): 114 s on 32 vCPUs (AMD EPYC).", "r²SCAN relaxation and search for lower states, in the DFT code (128 atoms): 696 s on 32 vCPUs (Intel Xeon).", "RPBE relaxation and search for lower states of the perfect supercell, in the DFT code (128 atoms): 80 s on 32 vCPUs (AMD EPYC).", "RPBE relaxation and search for lower states, in the DFT code (128 atoms): 187 s on 32 vCPUs (AMD EPYC)."]}